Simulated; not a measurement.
{"formula": "PbI2", "space_group": "R-3m", "property": "spin–orbit splittings at the band edges", "method": {"name": "r²SCAN with spin–orbit coupling", "program": "dft", "known_error": "In our tests on 11 semiconductors with no atom heavier than tellurium, r²SCAN's split-off energies were typically 5% under the measured ones (in Carrier and Wei, arXiv:cond-mat/0403409), while its gaps are usually too narrow, and its spin splittings have had only one test against measurement (Sakano et al., arXiv:1205.3005)."}, "notes": ["The bands, and so the gap, were made self-consistent with spin–orbit coupling, with no atom moved.", "The crystal has an inversion, which with time reversal keeps every level twofold, so no band's spins are split.", "Coordinates of k are in the reciprocal axes of the conventional cell.", "The remaining notes are on the crystal's structure and ground state.", "Without spin–orbit coupling, the gap in r²SCAN+rVV10 of a halide of Tl or Pb is typically about 10% too narrow.", "With spin–orbit coupling a gap in r²SCAN+rVV10 is usually too narrow, so it needn't be nearer the real one than the gap without."], "values": {"r²SCAN_gap_without_the_coupling_eV": 2.65, "r²SCAN_gap_with_the_coupling_eV": 1.77, "valence_top_at": "zone-boundary point k = (0, 0, 1.5)", "conduction_bottom_at": "zone-boundary point k = (0, 0, 1.5)", "valence_spin_splitting_meV": 0, "valence_spin_splitting_coefficient_α_eV_Å": 0, "conduction_spin_splitting_meV": 0, "conduction_spin_splitting_coefficient_α_eV_Å": 0}, "measured": ["Measured on PbI2 (P-3m1): band gap 2.55 eV.", "Measured on PbI2 (P-3m1): band gap 2.5 eV.", "Measured on PbI2 (hexagonal, P-3m1): band gap 2.3 eV (300 K, direct)."], "structure": {"cell": {"a": 4.561, "c": 21.282}, "sites": [["Pb", "3a", 0, 0, 0], ["I", "6c", 0, 0, 0.245]], "relaxed_in": "r²SCAN+rVV10", "starting_structure": "a measured one from the Crystallography Open Database"}, "ground_state": {"method": "r²SCAN+rVV10", "program": "dft", "energy_above_hull_meV_per_atom": 0, "magnetic_order": "none"}, "notes_on_the_results": {"notes": ["Without the coupling, the valence edge at the zone-boundary point k = (0, 0, 1.5) has three levels within 819 meV. With it, the second pair of levels there lies 661 meV lower than the first, and the third 1.04 eV lower. The closest fit to one threefold level has a split-off energy of 464 meV. That doesn't count as a value, since levels so far apart may be unrelated, and fit by chance.", "Without the coupling, the conduction edge at the zone-boundary point k = (0, 0, 1.5) has three levels within 917 meV. With it, the second pair of levels there lies 1.53 eV higher than the first, and the third 2.22 eV higher. The closest fit to one threefold level has a split-off energy of 1.70 eV. That doesn't count as a value, since levels so far apart may be unrelated, and fit by chance."]}, "run_times": {"this_property": ["r²SCAN single point, 2 runs (3 atoms): 3 s (108 k-points) and 7 s (320 k-points) on 4 vCPUs (Intel Xeon).", "r²SCAN single point with band energies, 2 runs (3 atoms, 108 k-points): 4 s (bands at 12 k-points) and 5 s (bands at 68 k-points) on 4 vCPUs.", "r²SCAN+SOC single point with band energies (3 atoms, 108 k-points, with a search for the band edges): 18 s on 16 vCPUs (AMD EPYC).", "Together these used 6.1 vCPU-minutes."]}}